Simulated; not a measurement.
{"formula": "Ca2PdPt3", "space_group": "R-3m", "property": "optical response and colour of a metal", "method": {"name": "r²SCAN", "program": "dft", "known_error": "In our tests on 21 metals, its reflectance near 633 nm missed the measured one by 4 percentage points in the median, but by 19 to 28 in copper, TiN and AuAl₂, and in an earlier test by 38 in VN."}, "notes": ["The spectrum is that of independent particles, without local fields or spin–orbit coupling. The free electrons' damping isn't calculated, but taken as 0.1 eV. The transitions between bands are smeared by 0.1 eV, and their lifetimes, which would smooth peaks and dips, are left out.", "A reflectance is a flat surface's at normal incidence, and the colour is that of its mirror reflection in daylight. They and ε are means over polarisations. The film is free-standing and has that mean ε, and the sunlight is AM1.5G. The sphere is far smaller than the wavelength, and a value for a range is a mean over photon energy.", "The lowest plasmon is taken as the first energy at which ε₁ rises through zero with an ε₂ under 2, or under 5 if that zero is sharp. The strongest peak of energy loss can lie far higher. Over 8 eV ε₁ often grazes zero, so the plasmon can be many eV wide, and another zero could have counted. Its energy hasn't been tested against measurement."], "values": {"unscreened_plasma_energy_of_free_electrons_eV": 4.65, "least_unscreened_plasma_energy_over_polarisations_eV": 4.19, "polarisation_of_plasmon_and_onset": "across c", "lowest_plasmon_eV": 9.28, "interband_onset_eV": null, "reflectance_percent": {"450 nm": 51, "550 nm": 56, "633 nm": 62, "650 nm": 64}, "permittivity_at_633_nm": {"ε1": -8.2, "ε2": 16}, "interband_ε2": {"0.5 eV": 63, "0.75 eV": 32, "1 eV": 24, "1.25 eV": 31, "1.5 eV": 32, "2 eV": 15, "3 eV": 11, "5 eV": 4.8}, "plasmonic_quality_−ε1/ε2_at_633_nm": 0.52, "colour_CIELAB": {"L*": 80, "a*": 3, "b*": 6, "C*": 6}, "sunlight_absorbed_by_an_opaque_piece_percent": 38, "daylight_through_a_10_nm_film_percent": 31, "width_of_hyperbolic_range_eV": 0.0, "absorption_of_a_small_sphere_in_water_um2_per_um3": {"400 to 700 nm": 20, "700 to 1350 nm": 4.7}, "mean_interband_ε2_from_800_to_2500_nm": 33}, "structure": {"cell": {"a": 5.411, "c": 13.259}, "sites": [["Ca", "6c", 0, 0, 0.3757], ["Pd", "3a", 0, 0, 0], ["Pt", "9d", 0.5, 0, 0.5]], "relaxed_in": "r²SCAN", "starting_structure": "a guess, made by putting other elements into another crystal's structure, and relaxing or resizing it with learned potentials"}, "ground_state": {"method": "r²SCAN", "program": "dft", "energy_above_hull_meV_per_atom": 0, "magnetic_order": "none"}, "notes_on_the_results": {"notes": ["The free electrons' plasma energy is 4.65 eV (4.9 across c and 4.2 along c). The plasmon is given for light polarised across c, where the crystal conducts best. That polarisation's ε₁ first rises through zero at 6.75 eV, but with an ε₂ of 3.7 that is too damped to count as a plasmon. With such a loss a zero counts only if its width is under a fifth of its energy, and this one's width is 4.53 eV. The lowest zero that is sharp, or has little loss, is the plasmon at 9.28 eV.", "Up to 8 eV, the mean ε₂ of the transitions between bands has a local peak of 34 at 1.4 eV. For light polarised across c, the ε₂ of the transitions between bands is already over 1 at 0.3 eV, the lowest energy that is looked at, so no onset is given. A clear window, in which it stays under 1 just above the plasmon, is looked for only where the plasmon lies under 5 eV.", "At 633 nm, depending on the polarisation, it reflects 63% across c and 61% along c, a contrast of 3 points by the unrounded values.", "The absorption of a small sphere of it in water has no strong, clear peak between 0.5 and 5 eV, but rises to 97 μm² per μm³ by 5 eV. The sphere's plasmon needs ε₁ near −3.5 and a small ε₂.", "From 5.51 eV to 6.74 eV, ε₁ is negative for one polarisation and positive for another, and that is the widest of several such stretches. But to count as hyperbolic it has to be larger in size than ε₂ in both, and no such range is 0.05 eV wide. Within that stretch it comes nearest at 6.21 eV, where ε is −0.48 + 4.4i across c and 0.46 + 4.5i along c."]}, "run_times": {"this_property": ["r²SCAN single point with independent-particle optics (6 atoms, 8×8×8 k-mesh, 111 bands, k·p interpolation between the k-points): 88 s on 4 vCPUs (AMD EPYC)."]}}